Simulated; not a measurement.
{"step": "Rh(hfac)* + H* → Rh* + Hhfac*", "abbreviations": {"Hhfac": "hexafluoroacetylacetone (enol), C5H2O2F6", "hfac": "hexafluoroacetylacetonate, C5HO2F6"}, "face": "Rh(100)", "about": "Part of a network of reactions for the thermal atomic layer deposition of Rh on itself. The slab was cut from the crystal at rev-vdW-DF2's lattice (a = 3.811 Å), and is 7.6 Å thick, with its lowest 60% of atoms held. In rev-vdW-DF2 its surface energy is 14% above that of the lowest face that was tried, (111). In rev-vdW-DF2's tests of this slab with Cl, CO and an adatom, a finer k-mesh than the energies' moved an energy of adsorption by up to 0.01 eV (0.6%), a wider cell (where the site was the same) by 0.007 eV (0.4%), and more held layers by 0.02 eV (1.1%), where the percentages are of those energies' mean size.", "method": "Plane-wave PAW DFT in our DFT code. rev-vdW-DF2 made the structures and vibrations, from starts that learned potentials proposed, and r²SCAN+rVV10, optB88-vdW and RPBE are single points on those structures. optB88-vdW is close kin to rev-vdW-DF2, so their agreement shows little, and RPBE has no dispersion, so it binds large fragments too weakly. A star marks what is adsorbed. Each fragment is alone in its cell on a clean face, where a film that grows is crowded and rough. Energies are electronic, with no zero-point energy unless they say so. The slab is Rh125, with its lowest 75 atoms held, in a cell of 1.82 nm² by 25 Å, with a dipole correction. Its k-mesh is 2×2 shifted for structures and 3×3 shifted for energies, which are extrapolated from a Gaussian smearing of 0.2 eV. Each energy had a search for lower electronic states. rev-vdW-DF2's also tested for a magnet, and the other methods have spin only where it found one. Wavenumbers are with the slab held still, so by the reduced mass the stretch of a bond to one of its atoms is too low, by up to about half where that atom is much the lighter. Reactants and products are each at their lowest found, and apart, from runs that aren't among those timed here. Atoms count as bonded within 1.22 times the sum of their covalent radii plus 0.1 Å, and hollows of different stacking aren't told apart.", "search": "The learned potential PET-MAD began 32 scans, and refined the lowest, which it also tried at 24 other places. Another learned potential climbed from 32 copies of the lowest tops. DFT tried 2 of the lowest paths, and a lower one may exist. Moves between sites and conformers are taken to be faster than the step. One calculator jumped between all these structures, which is the likely cause of any warning on its trajectory's energy.", "known_errors": ["Against 15 barriers of small molecules on Ru, Rh, Ir and NiAl, derived from measurements (three are those of functionals that match molecular beams, one of them RPBE), the mean absolute error was 0.41 eV (46% of the mean size) in rev-vdW-DF2, 0.50 (55%) in r²SCAN+rVV10, 0.35 (39%) in optB88-vdW and 0.16 (18%) in RPBE. On average rev-vdW-DF2 put the 7 from the gas 0.56 eV (77%) too low, the 5 splittings on the surface 0.29 eV (31%) too low and the 3 recombinations 0.28 eV (22%) too high. In rev-vdW-DF2, 29 differences between them of over 0.2 eV (0.87 on average) were 58% off, and 86% had the right sign. So rev-vdW-DF2 missed our pass mark (0.2 eV and 25%, with differences under 50% off and 85% right in sign). RPBE met it. Trends between faces are barely tested. No measured case had a halogen, a precursor or a large ligand, or was on Mo or a silicide.", "In all 26 whole reactions that were checked against tabulated enthalpies (of metal halides, carbonyls and RuO₄), all four methods put the way from the gaseous precursor to the film too far uphill, by a mean 1.6 to 1.9 eV a molecule (47% to 57% of the mean size). Their spread doesn't show this error, and how it's shared among the steps is unknown.", "A random 162 steps were searched again on PET-MAD alone, about three times as hard and from another seed. In rev-vdW-DF2 its top was over 0.1 eV lower (about 14% of a typical barrier) in 24, and that much higher in 11. Only 10 of the lower ones were converged saddles that lead to the products, and those were at most 0.5 eV lower.", "As a test of the program alone, VASP made r²SCAN+rVV10 single points on the same structures for 1099 steps of smaller fragments without spin. Its barriers differed from our DFT code's by a mean 0.004 eV (0.6% of their mean size), and by at most 0.03."], "outcome": "The top is a saddle that was converged on DFT's forces, with a negative curvature along its mode. DFT relaxations from its two sides gave the structures before and after it. Those could stop at 0.05 eV/Å, so either may be a shelf and no true minimum.", "top_above_the_reactants_eV": {"rev-vdW-DF2": 1.19, "r²SCAN+rVV10": 1.31, "optB88-vdW": 1.18, "RPBE": 1.18, "range": "0.13 eV, 11% of their mean size (0.13 eV without RPBE)"}, "reaction_energy_eV": {"rev-vdW-DF2": -0.07, "r²SCAN+rVV10": 0.04, "optB88-vdW": -0.07, "RPBE": -0.16, "range": "0.20 eV, of values near zero (0.11 eV without RPBE)", "signs": "differ"}, "rates": {"about": "By transition-state theory, at kT/h over the highest in free energy of the top and the two sides, with no tunnelling, diffusion or count of equivalent paths. Where two fragments meet, a constant is per site, and is to be multiplied by both coverages. The adsorbate's atoms vibrate harmonically on a rigid slab, with imaginary modes and those under 50 cm⁻¹ raised to that, which understates the entropy of what is loosely bound.", "°C": [200, 300, 400], "forward": {"rev-vdW-DF2_zero_point_change_to_the_top_eV": -0.07, "rev-vdW-DF2_prefactor_over_the_top_at_300_°C_per_s": "1.4e+13", "log10_rate_constant_per_s": {"rev-vdW-DF2": [1.2, 3.3, 4.8], "r²SCAN+rVV10": [-0.1, 2.3, 3.9], "optB88-vdW": [1.2, 3.4, 4.9], "RPBE": [1.2, 3.4, 4.9], "range": [1.3, 1.1, 1.0], "range_without_RPBE": [1.3, 1.1, 1.0]}}, "backward": {"rev-vdW-DF2_zero_point_change_to_the_top_eV": -0.22, "rev-vdW-DF2_prefactor_over_the_top_at_300_°C_per_s": "3.7e+13", "log10_rate_constant_per_s": {"rev-vdW-DF2": [2.3, 4.4, 5.9], "r²SCAN+rVV10": [2.3, 4.3, 5.8], "optB88-vdW": [2.4, 4.4, 5.9], "RPBE": [1.5, 3.7, 5.3], "range": [0.9, 0.7, 0.6], "range_without_RPBE": [0.1, 0.1, 0.1]}}}, "in_rev-vdW-DF2": {"apart": {"Rh(hfac)*": "Rh to 4 Rh; O to 1 Rh (×2); C to 1 Rh (×2); C to 2 Rh", "H*": "H to 2 Rh", "Rh*": "Rh to 4 Rh", "Hhfac*": "O to 1 Rh (×2); C to 1 Rh (×2); C to 2 Rh"}, "along_the_path": {"before": {"eV_against_the_top_on_the_structures_mesh": -1.01, "parting_Rh1–O2_Å": 2.09, "forming_O2–H16_Å": 2.99, "bonded": "Rh to 4 Rh; C to 1 Rh (×2); O to 2 Rh; H to 2 Rh"}, "top": {"eV_against_the_top_on_the_structures_mesh": 0.0, "parting_Rh1–O2_Å": 2.62, "forming_O2–H16_Å": 1.44, "bonded": "Rh to 4 Rh; C to 1 Rh (×3); O to 2 Rh; H to 1 Rh"}, "after": {"eV_against_the_top_on_the_structures_mesh": -0.66, "parting_Rh1–O2_Å": 3.02, "forming_O2–H16_Å": 0.99, "bonded": "Rh to 4 Rh; C to 1 Rh (×2); C to 2 Rh; O to 2 Rh"}}, "at_the_top": {"bonds_to_the_slab_Å": {"Rh1–Rh(s)": [2.51, 2.54, 2.54, 2.55], "C3–Rh(s)": [2.28], "C4–Rh(s)": [2.17], "C6–Rh(s)": [2.18], "O7–Rh(s)": [2.05, 2.27], "H16–Rh(s)": [1.75]}, "own_bonds_Å": {"O2–C3": 1.32, "C3–C4": 1.45, "C4–C6": 1.47, "C6–O7": 1.37, "C6–C8": 1.54, "C8–F9": 1.36, "C8–F10": 1.35, "C8–F11": 1.36, "C3–C12": 1.54, "C12–F13": 1.36, "C12–F14": 1.35, "C12–F15": 1.36}, "bader_charge_e": -0.82, "bader_charges_e": {"Rh1": 0.14, "O2": -1.04, "C3": 0.67, "C4": -0.09, "C6": 0.51, "O7": -0.96, "C8": 1.75, "F9": -0.61, "F10": -0.64, "F11": -0.64, "C12": 1.73, "F13": -0.65, "F14": -0.61, "F15": -0.64}, "work_function_eV": {"clean": 5.37, "with_it": 5.54}, "d_band_centre_of_the_bonded_atoms_when_clean_eV": -1.69, "largest_move_of_a_slab_atom_Å": 0.19, "wavenumbers_cm-1": "988i 37 51 54 59 63 76 92 104 117 140 159 170 185 215 240 274 298 327 397 406 425 449 479 508 543 558 590 605 667 707 714 755 765 803 881 974 1018 1062 1072 1078 1097 1156 1195 1200 1336 1382 3059", "structure_Å": "Rh1 0.00 0.00 1.70; O2 -2.47 -0.29 2.53; C3 -3.67 -0.80 2.34; C4 -4.00 -2.19 2.11; H5 -4.98 -2.51 2.48; C6 -3.04 -3.29 1.94; O7 -1.74 -2.96 1.66; C8 -3.11 -4.35 3.05; F9 -2.75 -3.80 4.24; F10 -2.29 -5.40 2.84; F11 -4.38 -4.83 3.20; C12 -4.75 0.00 3.08; F13 -6.02 -0.41 2.84; F14 -4.55 -0.11 4.41; F15 -4.69 1.33 2.78; H16 -2.17 0.69 1.52; Rh(s) -1.36 -1.39 0.06; Rh(s) -1.43 1.36 0.09; Rh(s) 1.36 -1.36 0.04; Rh(s) 1.33 1.36 0.06; Rh(s) -4.13 -1.26 0.15; Rh(s) -4.00 -4.00 0.11; Rh(s) -1.32 -4.12 0.02"}}, "notes": ["Whatever has over nine atoms other than H is in a wider cell than the rest. Each energy is taken against its own cell's clean slab."], "run_times": ["a search for a fragment's poses with the learned potential PET-MAD (140 atoms): 1,819 s on 16 vCPUs (AMD EPYC).", "a search for a step's saddles with the learned potential PET-MAD (141 atoms): 4,567 s on 16 vCPUs (AMD EPYC).", "rev-vdW-DF2 search for a saddle and its ends in our DFT code, with the learned potential PET-MAD choosing the steps (141 atoms): 4,607 s on 16 vCPUs (Intel Xeon).", "rev-vdW-DF2 relaxation of a slab in our DFT code (125 atoms): 209 s on 16 vCPUs (Intel Xeon).", "a run of our DFT code that needed more memory, 2 runs (125 to 141 atoms): 560 to 912 s each on 16 vCPUs (Intel Xeon).", "rev-vdW-DF2 single point on a slab in our DFT code, with a search for lower electronic states, 2 runs (125 to 141 atoms): 616 to 1,073 s each on 32 vCPUs (AMD EPYC, Intel Xeon).", "r²SCAN+rVV10 single point on a slab in our DFT code, with a search for lower electronic states, 2 runs (125 to 141 atoms): 561 to 603 s each on 16 vCPUs (AMD EPYC, Intel Xeon).", "optB88-vdW single point on a slab in our DFT code, with a search for lower electronic states, 2 runs (125 to 141 atoms): 151 to 251 s each on 16 vCPUs (AMD EPYC).", "RPBE single point on a slab in our DFT code, with a search for lower electronic states, 2 runs (125 to 141 atoms): 145 to 285 s each on 16 vCPUs (AMD EPYC, Intel Xeon).", "rev-vdW-DF2 single point on a slab in our DFT code, with a search for lower electronic states (125 atoms): 210 s on 16 vCPUs (Intel Xeon).", "searches for saddles and their ends with a learned potential, and not DFT (141 atoms): 29 s on one shared H100.", "rev-vdW-DF2 force constants of an adsorbate by finite differences in our DFT code, 3 runs (141 atoms): 1,402 to 5,232 s each on 16 vCPUs (AMD EPYC, Intel Xeon)."]}